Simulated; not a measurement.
{"material": "amorphous SiO₂/largely crystalline HfO₂ with an oxide layer of 75% Y and 25% Li", "family": "dipole layers between amorphous silica and largely crystalline hafnia", "design": {"dopant": "Li", "codopant": "Y", "share": 75}, "added_cations_1e14_per_cm2": {"Li": 1.81, "Y": 5.44}, "method": "Learned potentials made this structure. NEP89 quenched the two films, and PET-MAD relaxed them, and then, with every mass set to 25 u, melted the middle of the stack at 5000 K, held it at 3200 K for 4.5 ps, cooled it to 1400 K in 9 ps and then to 100 K, and relaxed it. r²SCAN at 500 eV (PAW, Γ point, dipole correction) then relaxed it for up to 12 steps, towards 0.12 eV/Å. Atoms tagged 0 stayed where the potentials put them, and those tagged 2 moved as one body. The undoped stacks' and crystalline oxides' values were calculated beforehand in the DFT code, with the same PAW files. A threshold shift is the vacuum step of a blank, which is the same stack with a layer of HfO₂, less this stack's.", "check_against_measurements": "This method missed its check: for six elements, differences between mean shifts were 0.32 V off, where 0.25 was allowed and predicting no change gives 0.44. That supports a large change's direction, and not its size. The other quantities are unchecked. No measured shift was compared for Li. Measured with Y alone, in other stacks: −0.14 V for 0.1 nm of its oxide, and −0.22 V for 0.7 nm (Zheng et al., IEEE Transactions on Electron Devices, 2022).", "limits": "There is no silicon channel, gate metal or fixed charge, and the layer was put at the interface by hand. The potentials have no explicit long-range electrostatics. PET-MAD's energies favour large dipoles more than r²SCAN's do, so it probably exaggerates differences between layers. The slab's free faces can set its gap. The melt's height is fixed by an assumed volume for each oxide, which the added thickness mostly repeats.", "note": "This is one small glass. Its step scatters from glass to glass by 0.6 to 1.2 V, depending on the layer, so only the mean of many is a prediction. A state's shares are as the DFT code divides it among the atoms, and another division would give other shares.", "zero_of_the_shifts": "The blank only adds HfO₂ to HfO₂, which should shift nothing, yet its vacuum step lies 0.26 ± 0.05 V from that of the stack with no layer, for an unknown cause. So the zero of these shifts is unsure by about that much, and those from the blank were mostly more negative than the measured ones.", "threshold_shift_of_all_cells_V": {"mean": -0.529, "standard_error": 0.073, "cells": 128, "mean_from_the_stack_with_no_layer": -0.265}, "r2SCAN": {"vacuum_step_hafnia_less_silica_eV": -0.402, "slab_gap_eV": 3.965, "highest_filled_state_shares": {"O": 0.95, "Si": 0.0, "Hf": 0.03, "Li": 0.0, "Y": 0.02}, "lowest_empty_state_shares": {"O": 0.55, "Si": 0.12, "Hf": 0.05, "Li": 0.01, "Y": 0.28}, "threshold_shift_V": -1.118, "largest_force_left_eV_per_angstrom": 0.054, "dopants": {"Li": {"effective_coordination_number": 3.4, "oxygen_bond_angstrom": 1.972, "share_of_its_oxygens_on_Si": 0.57, "share_of_its_oxygens_on_Hf": 0.71}, "Y": {"effective_coordination_number": 5.0, "oxygen_bond_angstrom": 2.263, "share_of_its_oxygens_on_Si": 0.44, "share_of_its_oxygens_on_Hf": 0.74}}, "Si_O_Si_bridges": 41, "oxygens_on_one_Si": 14, "O_O_bonds": 0}, "structure_from_the_learned_potentials": {"cell_angstrom": [10.5, 10.5, 29.0], "elements": "O Si O Si O O O Si O O Si Si O O Si Si O Si O Si O O O O O O Si O O Si Si O Si O O O O O O O O O Si O Si Si Si Si O O O O O O O O Si Si O O O O Si Si O O Si O O O O Si O O Hf O Hf O O O O O O O Hf Hf O Hf O O O O O O O O O O O Hf O Hf O O O Hf Hf O Hf O Hf O O O O Hf O O O O O Hf Hf Hf O Hf O Hf O O O O O Hf Hf O Hf Hf Hf O Hf O Hf O Li O Y O Li Y Y O O O O O O Y O Y Y O", "tags": "100110101110011100010110001110011100100000011001011110001000101100111110121121111111111222122111222222212111222122212121222111112221211222211122111111111111111111", "positions_angstrom": [[8.314, 4.129, 16.444], [8.084, 5.656, 6.757], [2.458, 1.23, 7.953], [0.503, 2.411, 13.319], [4.061, 6.35, 10.139], [4.621, 7.228, 5.662], [2.554, 2.992, 10.001], [8.967, 0.831, 7.342], [6.04, 7.934, 10.56], [5.757, 9.337, 13.005], [2.933, 2.5, 11.508], [7.81, 8.662, 6.959], [7.625, 8.585, 8.592], [8.704, 7.048, 10.864], [4.592, 7.483, 11.191], [6.642, 9.199, 9.729], [8.011, 5.58, 8.386], [2.859, 3.557, 5.924], [8.404, 7.239, 6.43], [9.957, 7.959, 11.573], [5.014, 1.647, 7.4], [6.654, 9.919, 16.049], [8.548, 5.258, 13.132], [6.356, 9.006, 6.327], [0.539, 3.223, 8.122], [4.599, 8.04, 8.126], [5.847, 2.663, 11.412], [9.622, 2.912, 12.572], [7.943, 0.038, 13.624], [5.016, 5.669, 6.076], [3.93, 6.607, 8.552], [6.045, 1.378, 12.389], [1.196, 7.405, 9.421], [1.814, 3.068, 12.552], [9.648, 1.973, 6.393], [4.716, 5.544, 7.654], [1.21, 0.786, 10.462], [10.43, 6.488, 9.11], [6.643, 5.344, 5.992], [5.637, 10.237, 8.915], [2.336, 6.854, 8.31], [2.965, 3.714, 7.536], [6.07, 1.26, 8.547], [7.073, 3.653, 11.767], [6.794, 10.465, 12.465], [10.417, 3.417, 6.603], [4.815, 8.59, 6.596], [7.705, 0.354, 15.23], [9.85, 0.458, 8.636], [9.831, 9.459, 10.987], [7.333, 1.927, 15.38], [3.342, 0.959, 11.864], [0.961, 7.312, 11.143], [3.967, 4.629, 5.329], [7.546, 1.38, 7.9], [0.984, 8.976, 9.201], [6.993, 3.206, 16.372], [3.644, 0.997, 6.811], [3.87, 9.921, 6.381], [9.304, 4.615, 6.372], [4.389, 3.288, 11.743], [1.226, 3.705, 5.621], [9.027, 5.901, 9.657], [8.634, 4.067, 12.024], [8.76, 9.914, 6.554], [3.258, 1.998, 5.565], [0.197, 10.289, 9.844], [2.298, 8.739, 13.862], [5.947, 2.203, 9.855], [9.166, 4.565, 10.559], [9.038, 10.247, 15.957], [2.073, 2.758, 8.488], [2.517, 3.836, 16.609], [3.24, 9.152, 21.849], [10.04, 6.862, 19.348], [3.996, 0.256, 14.956], [1.488, 8.037, 22.134], [1.431, 7.781, 19.815], [1.038, 0.152, 19.49], [1.573, 2.538, 20.036], [8.448, 2.644, 20.042], [0.017, 2.542, 17.768], [4.865, 2.261, 19.888], [5.691, 4.134, 16.037], [5.706, 6.366, 16.465], [2.945, 1.056, 19.634], [6.543, 2.54, 17.805], [10.238, 0.124, 23.237], [8.487, 4.222, 23.663], [4.986, 4.221, 23.671], [4.692, 7.895, 17.324], [8.49, 1.416, 23.612], [1.49, 9.476, 23.661], [5.152, 7.69, 20.049], [9.885, 8.443, 17.928], [3.813, 6.188, 15.491], [10.237, 9.152, 21.848], [8.486, 9.474, 23.663], [4.987, 6.665, 23.614], [3.239, 5.372, 23.239], [10.235, 1.375, 21.653], [3.24, 0.121, 23.24], [1.485, 6.666, 23.606], [8.603, 5.468, 19.448], [1.484, 1.417, 23.61], [10.171, 1.665, 19.538], [3.469, 7.493, 19.023], [2.125, 7.769, 17.226], [6.738, 0.122, 23.24], [3.24, 3.902, 21.848], [8.486, 2.786, 22.137], [3.239, 9.663, 18.78], [6.734, 3.903, 21.85], [3.24, 1.375, 21.657], [4.988, 9.473, 23.667], [1.426, 2.174, 16.5], [6.732, 6.626, 21.658], [6.234, 10.259, 18.595], [6.735, 9.154, 21.847], [1.255, 0.05, 16.408], [10.237, 6.624, 21.653], [8.486, 8.037, 22.137], [6.736, 5.371, 23.241], [1.179, 9.314, 18.001], [3.245, 1.636, 17.728], [6.916, 6.572, 19.513], [0.619, 0.814, 13.422], [1.944, 5.791, 16.738], [1.49, 4.224, 23.663], [3.239, 6.625, 21.656], [4.991, 1.416, 23.616], [8.678, 0.381, 18.913], [8.489, 6.663, 23.607], [3.746, 10.023, 13.212], [7.958, 9.363, 17.727], [10.239, 3.9, 21.848], [4.988, 8.035, 22.138], [1.489, 2.786, 22.136], [10.239, 5.372, 23.236], [0.996, 6.069, 14.909], [6.825, 1.442, 19.48], [5.805, 5.412, 18.299], [4.987, 2.785, 22.14], [6.736, 1.377, 21.656], [2.764, 10.273, 10.384], [7.298, 10.071, 10.961], [4.579, 10.076, 16.94], [9.579, 7.986, 13.15], [9.296, 4.251, 18.104], [9.316, 5.564, 15.244], [2.769, 6.635, 13.712], [3.148, 5.604, 18.451], [0.082, 5.752, 17.604], [3.581, 8.702, 11.378], [7.253, 7.473, 17.674], [8.428, 8.002, 19.998], [0.489, 2.941, 14.866], [0.29, 9.615, 14.502], [7.193, 6.674, 15.05], [4.361, 3.694, 17.974], [7.145, 7.088, 12.98], [4.906, 6.716, 12.591]]}, "structure_after_r2SCAN": {"cell_angstrom": [10.5, 10.5, 29.0], "elements": "O Si O Si O O O Si O O Si Si O O Si Si O Si O Si O O O O O O Si O O Si Si O Si O O O O O O O O O Si O Si Si Si Si O O O O O O O O Si Si O O O O Si Si O O Si O O O O Si O O Hf O Hf O O O O O O O Hf Hf O Hf O O O O O O O O O O O Hf O Hf O O O Hf Hf O Hf O Hf O O O O Hf O O O O O Hf Hf Hf O Hf O Hf O O O O O Hf Hf O Hf Hf Hf O Hf O Hf O Li O Y O Li Y Y O O O O O O Y O Y Y O", "tags": "100110101110011100010110001110011100100000011001011110001000101100111110121121111111111222122111222222212111222122212121222111112221211222211122111111111111111111", "positions_angstrom": [[8.371, 4.32, 16.221], [8.084, 5.656, 6.757], [2.458, 1.23, 7.953], [0.528, 2.474, 13.17], [4.084, 6.348, 10.126], [4.621, 7.228, 5.662], [2.604, 3.062, 9.956], [8.967, 0.831, 7.342], [6.09, 7.932, 10.521], [5.823, 9.373, 12.895], [2.992, 2.586, 11.454], [7.81, 8.662, 6.959], [7.625, 8.585, 8.592], [8.729, 7.079, 10.836], [4.615, 7.535, 11.116], [6.659, 9.219, 9.709], [8.011, 5.58, 8.386], [2.859, 3.557, 5.924], [8.404, 7.239, 6.43], [9.996, 7.963, 11.562], [5.014, 1.647, 7.4], [6.753, 10.138, 15.852], [8.604, 5.284, 13.042], [6.356, 9.006, 6.327], [0.539, 3.223, 8.122], [4.599, 8.04, 8.126], [5.865, 2.71, 11.372], [9.63, 2.885, 12.421], [8.048, 0.127, 13.452], [5.016, 5.669, 6.076], [3.93, 6.607, 8.552], [6.052, 1.4, 12.31], [1.199, 7.407, 9.411], [1.841, 3.159, 12.439], [9.648, 1.973, 6.393], [4.716, 5.544, 7.654], [1.224, 0.84, 10.384], [10.43, 6.488, 9.11], [6.643, 5.344, 5.992], [5.637, 10.237, 8.915], [2.336, 6.854, 8.31], [2.965, 3.714, 7.536], [6.07, 1.26, 8.547], [7.085, 3.7, 11.715], [6.85, 10.512, 12.372], [10.417, 3.417, 6.603], [4.815, 8.59, 6.596], [7.824, 0.54, 15.036], [9.85, 0.458, 8.636], [9.887, 9.476, 11.01], [7.464, 2.123, 15.071], [3.394, 1.038, 11.728], [0.994, 7.308, 11.128], [3.967, 4.629, 5.329], [7.546, 1.38, 7.9], [0.984, 8.976, 9.201], [7.072, 3.383, 16.069], [3.644, 0.997, 6.811], [3.87, 9.921, 6.381], [9.304, 4.615, 6.372], [4.43, 3.375, 11.707], [1.226, 3.705, 5.621], [9.029, 5.914, 9.642], [8.653, 4.079, 11.967], [8.76, 9.914, 6.554], [3.258, 1.998, 5.565], [0.215, 10.303, 9.835], [2.362, 8.846, 13.68], [5.94, 2.241, 9.816], [9.178, 4.57, 10.5], [9.149, 10.447, 15.771], [2.073, 2.758, 8.488], [2.593, 3.962, 16.356], [3.329, 9.39, 21.512], [10.108, 7.035, 19.052], [4.064, 0.42, 14.753], [1.577, 8.276, 21.797], [1.494, 7.981, 19.53], [1.123, 0.34, 19.198], [1.673, 2.74, 19.696], [8.546, 2.874, 19.69], [0.109, 2.7, 17.456], [4.959, 2.48, 19.575], [5.764, 4.297, 15.73], [5.735, 6.514, 16.209], [3.02, 1.232, 19.336], [6.596, 2.669, 17.468], [10.328, 0.362, 22.9], [8.576, 4.46, 23.326], [5.075, 4.46, 23.334], [4.748, 8.06, 17.049], [8.579, 1.654, 23.275], [1.58, 9.714, 23.324], [5.241, 7.904, 19.726], [9.98, 8.587, 17.594], [3.825, 6.295, 15.282], [10.327, 9.39, 21.511], [8.576, 9.712, 23.326], [5.077, 6.903, 23.277], [3.329, 5.61, 22.902], [10.324, 1.613, 21.316], [3.329, 0.359, 22.903], [1.574, 6.904, 23.269], [8.665, 5.677, 19.203], [1.573, 1.656, 23.273], [10.257, 1.854, 19.217], [3.534, 7.642, 18.76], [2.188, 7.893, 16.983], [6.828, 0.36, 22.902], [3.33, 4.14, 21.511], [8.576, 3.024, 21.8], [3.31, 9.813, 18.525], [6.823, 4.141, 21.513], [3.329, 1.613, 21.32], [5.078, 9.711, 23.33], [1.528, 2.292, 16.228], [6.822, 6.864, 21.32], [6.323, 10.421, 18.384], [6.825, 9.392, 21.51], [1.364, 0.175, 16.155], [10.327, 6.862, 21.316], [8.576, 8.275, 21.8], [6.826, 5.609, 22.904], [1.273, 9.463, 17.749], [3.361, 1.762, 17.432], [6.973, 6.762, 19.199], [0.708, 0.888, 13.277], [2.018, 5.908, 16.521], [1.58, 4.462, 23.326], [3.329, 6.863, 21.319], [5.081, 1.654, 23.279], [8.768, 0.572, 18.645], [8.579, 6.901, 23.27], [3.818, 10.107, 13.069], [8.051, 9.519, 17.522], [10.328, 4.138, 21.511], [5.077, 8.273, 21.801], [1.579, 3.024, 21.799], [10.328, 5.61, 22.899], [1.037, 6.194, 14.706], [6.919, 1.64, 19.172], [5.867, 5.567, 18.027], [5.076, 3.023, 21.803], [6.826, 1.615, 21.319], [2.806, 10.36, 10.266], [7.359, 10.113, 10.874], [4.682, 10.248, 16.734], [9.627, 7.973, 13.132], [9.312, 4.4, 17.89], [9.373, 5.827, 15.107], [2.76, 6.721, 13.511], [3.227, 5.741, 18.209], [0.132, 5.893, 17.353], [3.634, 8.782, 11.201], [7.312, 7.635, 17.368], [8.495, 8.239, 19.633], [0.516, 3.066, 14.674], [0.359, 9.692, 14.354], [7.223, 6.825, 14.835], [4.442, 3.833, 17.684], [7.156, 7.113, 12.795], [4.907, 6.799, 12.525]]}, "run_times": ["melt and quench of 2 cells with the learned potential PET-MAD, 64 runs (162 atoms): 1,920 to 5,790 s each on 4 vCPUs (AMD EPYC, Intel Xeon).", "r²SCAN relaxation, 128 runs (162 atoms): 92 to 1,271 s each on 16 vCPUs (AMD EPYC, Intel Xeon).", "HSE06 single point, 4 runs (162 atoms): 438 to 804 s each on 16 vCPUs (AMD EPYC, Intel Xeon)."]}